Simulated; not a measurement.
{"formula": "Ba2MgIn2P4", "space_group": "C2/m", "property": "relaxed structure and formation energy", "method": {"name": "r²SCAN+rVV10", "program": "dft", "known_error": "On compounds with a large volume per atom in our tests, it missed measured formation enthalpies by 0.06 eV per atom and volumes by 1.7% on average. Its competing phases and elements may have used any of our builds. Put on one zero, their energies agreed within 0.13 meV per atom in nine of ten, but about one magnetic run in fifty ended in another state."}, "notes": ["A learned potential took the relaxation's first steps, and DFT finished it. No distortion of lower symmetry was looked for, except any that an order of spins or orbitals brings, so the crystal may be unstable against one.", "The hull is built from a list of measured and predicted phases of these elements, in the same method. Most of those were relaxed by a learned potential and then loosely by DFT, which in a few left the potential's cell as it was.", "A label such as P1 counts that element's sites, in the structure's order.", "The formation energy is relative to bcc Ba, hcp Mg, fcc In and black P (measured enthalpies usually start from red P or else from white P, which lies higher).", "Our list of phases has no other structure of this formula, so none was compared."], "caution": "Some of these results are doubtful; see the notes after them.", "values": {"formation_energy_eV_per_atom": -0.842, "energy_above_hull_meV_per_atom": 71, "cohesive_energy_eV_per_atom": 3.7, "band_gap_eV": 0.69, "gap_is_direct": false, "least_direct_gap_eV": 1.11, "density_g_per_cm3": 4.71, "volume_Å3_per_atom": 25.58, "magnetic_order": "none", "dimensions_of_bonding": 3, "is_polar": false, "nearest_neighbours_Å": {"In–P": 2.5, "Mg–P": 2.73, "Ba–P": 3.31}, "neighbours": {"Ba": "7 P at 3.31 to 3.37 Å", "Mg": "4 P at 2.73 Å [MgP₄ square, angles 84 to 96°]", "In": "4 P (1 at 2.50, 2 at 2.57 and 1 at 2.76 Å) [InP₄ tetrahedron, uneven bonds, angles 100 to 121°]", "P1": "3 In (2 at 2.57 and 1 at 2.76 Å) and 3 Ba (1 at 3.31 and 2 at 3.34 Å)", "P2": "1 In at 2.50 Å, 2 Mg at 2.73 Å and 4 Ba (2 at 3.32 and 2 at 3.37 Å)"}, "shortest_distances_of_other_pairs_Å": {"Mg–In": 3.33, "In–In": 3.42, "Ba–Ba": 3.7, "Ba–In": 3.83, "Ba–Mg": 3.88}, "lowest_mixture_of_other_formulas": [{"formula": "BaIn2P2", "space_group": "P2_1/m", "share_of_atoms": 0.556, "formation_energy_eV_per_atom": -0.771, "structure_is_from": "the Materials Project"}, {"formula": "BaMg2P2", "space_group": "P-3m1", "share_of_atoms": 0.278, "formation_energy_eV_per_atom": -1.133, "structure_is_from": "the Materials Project"}, {"formula": "BaP2", "space_group": "P2_1/c", "share_of_atoms": 0.167, "formation_energy_eV_per_atom": -1.016, "structure_is_from": "the Materials Project"}], "energy_above_that_mixture_meV_per_atom": 71}, "structure": {"cell": {"a": 16.054, "b": 4.069, "c": 7.398, "beta": 107.67}, "sites": [["Ba", "4i", 0.1194, 0, 0.5413], ["Mg", "2a", 0, 0, 0], ["In", "4i", 0.3354, 0, 0.9997], ["P", "4i", 0.2212, 0, 0.2142], ["P", "4i", 0.4848, 0, 0.2342]], "relaxed_in": "r²SCAN+rVV10", "before_relaxation": {"source": "a calculated one from the Alexandria database", "space_group": "C2/m", "cell": {"a": 16.271, "b": 4.107, "c": 7.443, "beta": 107.51}, "sites": [["Ba", "4i", 0.1201, 0, 0.5407], ["Mg", "2a", 0, 0, 0], ["In", "4i", 0.3355, 0, 0.999], ["P", "4i", 0.2217, 0, 0.2149], ["P", "4i", 0.4842, 0, 0.2342]]}}, "notes_on_the_results": {"notes": ["With a gap as narrow as this crystal's, r²SCAN+rVV10 can put the wrong valley lowest, as it does in Ge.", "Through its 7 P, Ba shares faces with 3 Ba, edges with 4 Ba, 2 Mg and 3 In, and corners with 4 Mg and 7 In. Through its 4 P, Mg shares edges with 4 Ba and 2 Mg, and corners with 8 Ba and 4 In. Through its 4 P, In shares edges with 3 Ba and 2 In, and corners with 7 Ba, 2 Mg and 2 In (In–P–In 105°).", "No moments survive from a start with parallel spins.", "The band gap is indirect, from a point near k = (0, 0.37, 0) to the zone-boundary point k = (1, 0, −0.5). The least direct gap lies at the zone-boundary point k = (1, 0, 0). Here k is in the reciprocal axes of the conventional cell.", "At its size, the gap in r²SCAN+rVV10 is typically 20 to 40% too narrow, by our tests, and can be under half the real one."]}, "run_times": {"relaxation_and_ground_state": ["The learned potential PET-MAD, first guess at the structure, which DFT may not use (9 atoms): 16 s on 4 vCPUs (AMD EPYC).", "r²SCAN+rVV10 single point (9 atoms, 48 k-points, spin-polarised): 13 s on 4 vCPUs (AMD EPYC).", "r²SCAN+rVV10 single point (9 atoms, 200 k-points): 8 s on 16 vCPUs (AMD EPYC).", "r²SCAN+rVV10 relaxation (9 atoms, 80 k-points, 7 steps): 11 s on 16 vCPUs (AMD EPYC).", "r²SCAN+rVV10 single point with band energies, 2 runs (9 atoms, 120 k-points): 8 s (bands at 37 k-points) and 12 s (bands at 182 k-points) on 16 vCPUs (AMD EPYC).", "r²SCAN+rVV10 single point with band energies (9 atoms, 120 k-points, bands at 15 k-points): 12 s on 4 vCPUs (AMD EPYC).", "Together these used 13 vCPU-minutes."]}}